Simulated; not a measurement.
{"formula": "TlUH2F8", "space_group": "P-1", "property": "magnetic ground state among collinear orders", "method": {"name": "r²SCAN+rVV10", "program": "dft", "known_error": "On compounds of Ce, Yb and the actinides in our tests, it told rightly whether a magnet has a net moment or is an antiferromagnet in 29 of 41, and gave moments to 30 of 43 that have no magnetic order. Its competing phases and elements may have used any of our builds. Put on one zero, their energies agreed within 0.13 meV per atom in nine of ten, but about one magnetic run in fifty ended in another state."}, "notes": ["The moments are spins alone, and a site's is that within a sphere whose radius is about 0.4 of its atom's shortest bond.", "The values with spin–orbit coupling rest on a further run, with no atom moved and the spins started along c. All the others leave it out. A small change in an actinide's spin doesn't show that the coupling matters little.", "A partly filled 5f shell has several states in r²SCAN, and a calculation can end in one that is up to 0.1 eV per atom above the lowest, with another gap and another ranking of the magnetic orders. In our tests against measurement, r²SCAN bound uranium's fluorides and chlorides too strongly, by 0.06 to 0.24 eV per atom, and most at its highest valences.", "The moments on uranium are the spins alone, without the orbital moment, which opposes the spin and is usually as large or larger. The real moments on uranium, and their order, may be quite different, or they may vanish.", "r²SCAN puts the filled 5f levels of uranium too high and the empty ones too low, so the real gap may be much wider than r²SCAN's, as it was by 1.5 to 2 eV in our tests of three dioxides.", "With spin–orbit coupling a gap in r²SCAN+rVV10 is usually too narrow, so it needn't be nearer the real one than the gap without."], "caution": "Some of these results are doubtful; see the notes after them.", "structure": {"cell": {"a": 4.795, "b": 4.806, "c": 8.239, "alpha": 98.25, "beta": 89.16, "gamma": 108.85}, "sites": [["Tl", "1a", 0, 0, 0], ["U", "1b", 0, 0, 0.5], ["H", "2i", 0.4525, 0.6508, 0.1893], ["F", "2i", 0.2463, 0.1972, 0.3149], ["F", "2i", 0.2558, 0.7313, 0.4958], ["F", "2i", 0.2641, 0.2754, 0.7073], ["F", "2i", 0.309, 0.6347, 0.105]], "relaxed_in": "r²SCAN+rVV10", "starting_structure": "a calculated one from the Alexandria database"}, "values": {"magnetic_order": "ferromagnetic", "kind_of_order_is_decided_in_this_method": false, "net_moment_μB_per_formula_unit": 1.0, "magnetisation_T": 0.066, "site_moments_μB": {"U": 0.86}, "with_spin_orbit": {"sizes_of_spin_moments_μB": {"U": 0.8}, "net_spin_moment_μB_per_formula_unit": 0.94}, "without_it_on_the_same_k_points": {"sizes_of_spin_moments_μB": {"U": 0.86}, "net_spin_moment_μB_per_formula_unit": 1.0}, "list_of_orders": [{"order": "spins opposed in none of the U–U pairs at 4.80 Å and all at 8.24 Å", "energy_meV_per_magnetic_atom": 0.0}, {"order": "parallel spins", "energy_meV_per_magnetic_atom": 0}, {"order": "spins opposed in half of the U–U pairs at 4.80 Å and all at 8.24 Å", "energy_meV_per_magnetic_atom": 0.1}, {"order": "spins opposed in half of the U–U pairs at 4.80 Å and none at 8.24 Å", "energy_meV_per_magnetic_atom": 0.1}, {"order": "spins opposed in all of the U–U pairs at 4.80 Å and all at 8.24 Å", "energy_meV_per_magnetic_atom": 0.3}]}, "ground_state": {"method": "r²SCAN+rVV10", "program": "dft", "energy_above_hull_meV_per_atom": 19}, "notes_on_the_results": {"notes": ["By their coarse meshes of k-points, the list's energies can be several meV off.", "The lowest orders that were compared lie within 1 meV per magnetic atom of each other, so in this method the crystal would order only below about 10 K, if at all, unless other pairs of spins couple more strongly.", "The magnetic order is undecided, since the lowest states are too close to rank with confidence. One of them has opposed spins and no net moment, and the values are for another.", "This is the lowest state found from 13 collinear starts. The list's distances and energies, per U, are from rougher runs with fewer k-points, on the structure relaxed from parallel spins. With the full k-points, and relaxed only where that promised a gain, the best other state lies within 0.1 meV per U of it. The list leaves out further states, from +0.3 up."]}}